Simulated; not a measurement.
{"formula": "Hf4Ta2Al3C3", "space_group": "C2/c", "property": "plasma frequency and Fermi velocity", "method": {"name": "r²SCAN", "program": "The DFT code and BoltzTraP2 26.3.1", "known_error": "In our tests on 28 metals, its plasma frequencies missed the measured ones by 13% in the median and were mostly too high, most of all in the magnets Fe and FeSn, at 1.7 and 2.6 times the measured."}, "notes": ["BoltzTraP2 interpolated the bands from 3472 irreducible k-points. The sums over the Fermi surface are at 300 K, without spin–orbit coupling. The plasma frequency is Drude's, unscreened. All electrons are taken to have one mean free path λ, which isn't calculated. Correlations that make electrons heavier are left out."], "structure": {"cell": {"a": 9.602, "b": 5.546, "c": 14.453, "beta": 102.82}, "sites": [["Hf", "8f", 0.1142, 0.0799, 0.0922], ["Hf", "8f", 0.2176, 0.085, 0.4077], ["Ta", "8f", 0.0575, 0.4152, 0.9177], ["Al", "4e", 0, 0.8854, 0.25], ["Al", "8f", 0.1509, 0.4325, 0.2492], ["C", "4c", 0.25, 0.25, 0], ["C", "8f", 0.0821, 0.2533, 0.5]], "relaxed_in": "r²SCAN", "starting_structure": "a calculated one from the Open Quantum Materials Database"}, "values": {"plasma_frequency_eV": 3.12, "rms_fermi_velocity_1e5_m_per_s": 4.57, "resistivity_times_mean_free_path_1e-16_ohm_m2": 24.8, "lowest_plasma_frequency_eV": 2.93, "highest_plasma_frequency_eV": 3.24, "resistivity_times_mean_free_path_along_best_axis_1e-16_ohm_m2": 24.0, "resistivity_times_mean_free_path_along_worst_axis_1e-16_ohm_m2": 25.8}, "ground_state": {"method": "r²SCAN", "program": "dft", "energy_above_hull_meV_per_atom": 13, "magnetic_order": "none"}, "notes_on_the_results": {"notes": ["The plasma frequency is 3.24 eV at 5° from a, 3.17 along b and 2.93 at 5° from the normal to the ab plane, with a root mean square of 3.12. On their own k-mesh, these sums have 0.28 states per eV and atom at the Fermi level.", "The resistivity times λ is 24.0 × 10⁻¹⁶ Ω m² at 15° from c, 24.8 at 15° from the normal to the bc plane and 25.8 along b, with a harmonic mean of 24.8."]}, "run_times": {"this_property": ["r²SCAN single point with band energies, 13 runs (24 atoms, 120 k-points): from 22 s (bands at 61 k-points) to 2.8 min (bands at 868 k-points) on 16 vCPUs, summing to 22 min.", "BoltzTraP2, band interpolation and Boltzmann transport, 4 runs (24 atoms, 8 bands): from 3 s (61 irreducible k-points) to 9 s (1,214 irreducible k-points) on 4 vCPUs (AMD EPYC), summing to 21 s.", "BoltzTraP2, band interpolation and Boltzmann transport (24 atoms, 8 bands, 3,472 irreducible k-points): 42 s on 32 vCPUs (AMD EPYC).", "Together these used 6.2 vCPU-hours."]}}